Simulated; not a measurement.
{"formula": "RbSb", "space_group": "P2_12_12_1", "property": "the band gap in LAK, TASK, mTASK or HLE17, semilocal stand-ins for a hybrid", "method": {"name": "a meta-GGA made for gaps, starting from the crystal as relaxed in r²SCAN+rVV10", "program": "VASP 6.6.1", "settings": {"functional": "mTASK"}, "run_in": "mTASK", "in_general": "Each meta-GGA is self-consistent on the ground state's structure and magnetic order, without spin–orbit coupling. Against measured gaps, our mean signed errors for s–p semiconductors and for insulators over 4.5 eV were: TASK +0.1 and −0.5 eV, mTASK +0.4 and +0.5, LAK −0.2 and −2.4, HLE17 −0.3 and −1.7, and r²SCAN −0.6 and −2.5. All were low for oxides with empty d shells, and TASK averaged −0.7 in oxides and fluorides. VASP gives the levels, and our own scripts find the band edges. Any check in GPAW calls Libxc through a wrapper of our own for LAK and HLE17, and makes some of its PAW files afresh.", "caveats": ["Where Na or a heavier alkali is a main cation, and any other metal is Bi or of groups 1 and 2, mTASK can make a gap far too wide."]}, "notes": ["Where Na or a heavier alkali is a main cation, and any other metal is Bi or of groups 1 and 2, mTASK can make a gap far too wide. TASK gives CsK₂Sb 2.9 eV, and mTASK 3.4, for a measured 1.2 (as quoted by Aryal et al., 2025). In our 19 such crystals to which r²SCAN gives under 3.5 eV, TASK lay 1.1 eV over HSE06 on average, though HSE06 may itself be too low."], "structure": {"cell": {"a": 7.188, "b": 7.288, "c": 12.781}, "sites": [["Rb", "4a", 0.0909, 0.101, 0.4177], ["Rb", "4a", 0.1756, 0.3388, 0.7844], ["Sb", "4a", 0.0891, 0.554, 0.533], ["Sb", "4a", 0.177, 0.1694, 0.1214]], "relaxed_in": "r²SCAN+rVV10", "starting_structure": "a measured one from the Crystallography Open Database"}, "values": {"band_gap_in_mTASK_in_eV": 1.69, "excess_of_the_least_direct_gap_over_the_band_gap_in_mTASK_in_eV": 0}, "notes_on_the_results": {"notes": ["Band gap in mTASK, by VASP, on the structure that r²SCAN+rVV10 gave: 1.69 eV, direct, at Γ.", "Band gap in r²SCAN+rVV10 itself, by our DFT code in the ground state: 0.84 eV, direct, at Γ."]}, "run_times": {"this_calculation": ["VASP, mTASK ground state and band-edge search (16 atoms, 36 k-points): 12 min on 16 vCPUs (AMD EPYC)."]}}